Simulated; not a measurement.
{"formula": "GdWO4Cl", "space_group": "C2/m", "property": "magnetic ordering temperature, exchange couplings and magnons", "method": {"name": "r²SCAN fit to collinear orders' energies, with a classical Monte Carlo", "program": "The DFT code and UppASD 6.0.2", "known_error": "Our tests had too few crystals with such spins to give its error."}, "notes": ["These values belong to the calculated collinear order, which may well not be the real one, and another order would have others.", "The couplings are from the energies of collinear orders, with the relaxed crystal held. 16 runs were made, in cells of up to 28 atoms. The k-meshes have 24 to 45 points.", "The model leaves out anisotropy, which can hold a collinear order against a small gain.", "The Curie–Weiss temperature is much rougher than an ordering temperature, and can have the wrong sign where couplings compete.", "A coupling's neighbours are the number of such pairs that an atom of its first site has, on average.", "With the same couplings, quantum spins S would have mean-field and Curie–Weiss temperatures (S + 1)/S times as large as these classical ones.", "The model leaves out the spins' dipolar energy, which matters where they order at a few kelvin.", "The values leave out spin–orbit coupling.", "The remaining notes are on the crystal's structure and ground state.", "In a wide-gap oxide of Ti, V, Nb, Ta, Mo or W, the gap in r²SCAN is typically 0 to 15% below the measured edge of absorption, by our tests.", "r²SCAN can choose the wrong magnetic order, or give one to a crystal that really has none."], "caution": "Some of these results are doubtful; see the notes after them.", "structure": {"cell": {"a": 10.356, "b": 7.347, "c": 6.916, "beta": 107.36}, "sites": [["Gd", "4i", 0.2227, 0, 0.1154], ["W", "4i", 0.3632, 0, 0.7338], ["O", "4i", 0.2968, 0, 0.4686], ["O", "4i", 0.4582, 0, 0.1968], ["O", "8j", 0.1987, 0.3114, 0.155], ["Cl", "4i", 0.0106, 0, 0.764]], "relaxed_in": "r²SCAN", "starting_structure": "a calculated one from the Materials Project"}, "values": {"neel_temperature_K": null, "mean_field_temperature_K": null, "curie_weiss_temperature_K": -0.42, "model_keeps_the_order": false, "magnon_bandwidth_meV": null, "mean_spins_with_what_they_induce_μB": {"Gd": 7.0}, "chief_couplings": [{"pair": "Gd–Gd", "distance_Å": 4.11, "neighbours": 2, "spins": "opposed", "J_meV": -0.09}, {"pair": "Gd–Gd", "distance_Å": 4.41, "neighbours": 1, "spins": "opposed", "J_meV": 0.08}, {"pair": "Gd–Gd", "distance_Å": 6.35, "neighbours": 6, "spins": "33% opposed", "J_meV": 0.0}, {"pair": "Gd–Gd", "distance_Å": 6.4, "neighbours": 1, "spins": "opposed", "J_meV": -0.01}, {"pair": "Gd–Gd", "distance_Å": 6.56, "neighbours": 1, "spins": "opposed", "J_meV": 0.0}, {"pair": "Gd–Gd", "distance_Å": 6.92, "neighbours": 2, "spins": "parallel", "J_meV": 0.0}]}, "ground_state": {"method": "r²SCAN", "program": "dft", "energy_above_hull_meV_per_atom": 0, "magnetic_order": "antiferromagnetic", "kind_of_order_is_decided_in_this_method": false}, "notes_on_the_results": {"notes": ["They are fitted to E = −Σ J e·e over pairs of unit vectors, so a positive J favours parallel spins. There are 7 couplings, out to 6.9 Å, which take in those of longer bonds. The fit misses the energies by 0.00 meV per spin, where those energies span 0.30 meV per spin.", "All of one atom's couplings add up to: Gd +0.19 meV. In such a sum each counts as positive where it favours this order. In the model, parallel spins lie 0.15 meV per spin above this order, with the structure held.", "Cooled in UppASD, the model ends in a spiral or canted state, 0.03 meV per spin below this order. That gain is 23.3% of the cooled state's energy. In that state the Gd–Gd pairs at 4.41 Å that are opposed in this order have a mean cosine of +0.85, and the Gd–Gd pairs at 6.35 Å that are parallel in this order have a mean cosine of −0.65.", "In a classical Monte Carlo (UppASD) the cooled state orders at 0.40 K, against 0.95 K in mean field. Since that state isn't the collinear order that was calculated, neither of its temperatures is given as a value.", "The remaining notes are on the crystal's structure and ground state.", "The magnetic order is undecided, since the lowest states are too close to rank with confidence.", "The gap depends on the order: in r²SCAN and on the same k-points, another state, with a net moment of 7.0 μB per formula unit, has a gap that is 0.07 eV narrower."]}, "run_times": {"this_property": ["r²SCAN single point, 2 runs (14 atoms, 45 k-points, spin-polarised): 19 to 26 s each on 4 vCPUs (AMD EPYC).", "r²SCAN single point, 14 runs (28 atoms, spin-polarised): from 12 s (3×3×3 k-mesh) to 18 s (24 k-points) on 16 vCPUs (AMD EPYC), summing to 3.4 min.", "UppASD, classical Heisenberg Monte Carlo temperature scan with the model's ground state (2 spins and 13 couplings per cell, supercells of some thousands of spins): 26 s on 16 vCPUs (AMD EPYC).", "Together these used 65 vCPU-minutes."]}}